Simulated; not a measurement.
{"material": "amorphous Al₀.₆B₀.₄O₁.₅ on Si", "family": "amorphous insulators on silicon, germanium and other cubic channels", "design": {"channel": "Si", "host": "Al", "guest": "B", "share": 0.4, "nitrogen": 0}, "what": "one cell of amorphous Al₀.₆B₀.₄O₁.₅", "formula": "Al30B20O75", "method": "Quenched from the melt with the learned potential PET-MAD, which also gave the vibrations, and relaxed with its cell in r²SCAN (our DFT code). The gap with vibrations is from one snapshot, so its difference from the gap at rest is noisy. A gap is at Γ. It passes over one filled level for every 20 anions, and up to as many empty ones that are spread over fewer than ten atoms. The optical permittivity is from r²SCAN in VASP.", "check_against_measurements": {"summary": "This method failed its check, against internal photoemission from one group on 12 channels and photoemission from seven groups on silicon. Between channels, a change in the insulator's conduction edge over the channel's valence edge was 0.68 eV off (root mean square), where 0.5 was allowed and predicting no change gives 0.70. A change of insulator was 0.69 eV off for electrons, against 0.64, and 0.87 for holes, against 0.92. Without silica, both were about twice as far off as predicting no change. Against internal photoemission, the conduction edges of insulators other than silica lay 0.5 eV too low on silicon, on average, and 0.5 eV too high on germanium. Barriers for holes were 0.7 eV too high on average, and Al₂O₃'s and HfO₂'s on silicon 0.9 to 2.3 eV too high. Nine of the alloy channels weren't compared, SiGe among them. The channel's gap, which the barrier for electrons subtracts, is unchecked, as are the density, the permittivity and the bonds.", "properties": {}}, "caveats": ["By our own rule, a cell is partly crystallised if its cations' strongest Bragg peak is over half a perfect crystal's. Glassy ones have 0.15 to 0.4 of it, and some lie between.", "The hybrid's gaps of these glasses can miss those of real films by about 2 eV either way. Silica's is 9.9 eV against a measured 8.9 (Afanas'ev and Stesmans, 2000)."], "quench_ps": 14.4, "partly_crystallised": false, "density_g_cm3": 2.555, "optical_permittivity_zz": 2.454, "gap_ev": {"r2scan": 5.074, "hse06": 6.236, "dielectric_dependent_pbe0": 8.613, "dielectric_dependent_pbe0_with_vibrations": 8.347}, "cations": {"Al": {"anions_around": 4.367, "median_bond_angstrom": 1.801}, "B": {"anions_around": 3.1, "median_bond_angstrom": 1.37}}, "largest_force_left_ev_angstrom": 0.025, "structure_from_learned_potential": {"lattice_angstrom": [[11.305, 0.0, 0.0], [0.0, 11.305, 0.0], [0.0, 0.0, 11.305]], "sites_fractional": [["Al", 0.7533, 0.7359, 0.2163], ["O", 0.2136, 0.1274, 0.2484], ["O", 0.0681, 0.7216, 0.8299], ["O", 0.2734, 0.3214, 0.4126], ["B", 0.9831, 0.6585, 0.566], ["Al", 0.2061, 0.1888, 0.3981], ["O", 0.242, 0.3596, 0.8862], ["B", 0.1598, 0.0195, 0.2002], ["B", 0.3361, 0.587, 0.4179], ["Al", 0.8643, 0.3672, 0.191], ["B", 0.2398, 0.5653, 0.0459], ["O", 0.6438, 0.9536, 0.6797], ["O", 0.8712, 0.054, 0.033], ["O", 0.6104, 0.0972, 0.1084], ["O", 0.1411, 0.3373, 0.6329], ["Al", 0.4347, 0.6675, 0.8774], ["Al", 0.3396, 0.1485, 0.1443], ["O", 0.3098, 0.559, 0.935], ["Al", 0.846, 0.6487, 0.7786], ["B", 0.3026, 0.4587, 0.8611], ["O", 0.2977, 0.7271, 0.773], ["B", 0.8006, 0.0198, 0.4948], ["O", 0.2774, 0.106, 0.5173], ["O", 0.0536, 0.2165, 0.4356], ["O", 0.8187, 0.8643, 0.172], ["O", 0.7013, 0.209, 0.9248], ["O", 0.1127, 0.5534, 0.0179], ["B", 0.9479, 0.688, 0.3473], ["O", 0.4619, 0.7868, 0.9843], ["O", 0.8752, 0.615, 0.9243], ["B", 0.7476, 0.3084, 0.982], ["O", 0.2771, 0.5445, 0.5148], ["O", 0.0967, 0.7177, 0.5743], ["Al", 0.3582, 0.9023, 0.2923], ["O", 0.3846, 0.4747, 0.7708], ["O", 0.788, 0.791, 0.7446], ["O", 0.4018, 0.7607, 0.232], ["O", 0.4681, 0.9212, 0.4144], ["O", 0.8636, 0.963, 0.5918], ["Al", 0.3584, 0.1602, 0.6441], ["B", 0.378, 0.4063, 0.1385], ["O", 0.712, 0.9675, 0.4409], ["O", 0.2605, 0.4514, 0.1153], ["B", 0.2789, 0.8516, 0.7601], ["Al", 0.1057, 0.4107, 0.0966], ["Al", 0.6092, 0.8585, 0.437], ["B", 0.9833, 0.9964, 0.5809], ["Al", 0.7184, 0.0659, 0.0021], ["Al", 0.9357, 0.9237, 0.1042], ["B", 0.3518, 0.0825, 0.8864], ["O", 0.6121, 0.7377, 0.5448], ["O", 0.6289, 0.1632, 0.6734], ["O", 0.0962, 0.2616, 0.045], ["O", 0.27, 0.6175, 0.3172], ["O", 0.8505, 0.2997, 0.0417], ["O", 0.5494, 0.5657, 0.9248], ["Al", 0.6458, 0.479, 0.8328], ["O", 0.8434, 0.1263, 0.4663], ["O", 0.7197, 0.4439, 0.2046], ["Al", 0.3566, 0.957, 0.5249], ["Al", 0.1789, 0.2168, 0.9116], ["O", 0.9149, 0.2123, 0.2238], ["O", 0.563, 0.3738, 0.7488], ["O", 0.9968, 0.4375, 0.1927], ["O", 0.0237, 0.0894, 0.6551], ["Al", 0.0105, 0.6637, 0.9698], ["Al", 0.9053, 0.2274, 0.374], ["O", 0.6409, 0.6637, 0.1244], ["Al", 0.5201, 0.7642, 0.1255], ["Al", 0.272, 0.3958, 0.5427], ["O", 0.0419, 0.7614, 0.3307], ["O", 0.0538, 0.9498, 0.5021], ["O", 0.6767, 0.5013, 0.4108], ["O", 0.4305, 0.035, 0.2044], ["B", 0.4507, 0.3859, 0.7191], ["O", 0.0172, 0.8205, 0.0175], ["B", 0.9716, 0.0803, 0.7881], ["O", 0.9978, 0.406, 0.7784], ["Al", 0.5395, 0.8899, 0.8843], ["Al", 0.074, 0.8695, 0.8783], ["O", 0.468, 0.4833, 0.1382], ["B", 0.5839, 0.0545, 0.6556], ["B", 0.7344, 0.4408, 0.3301], ["O", 0.2702, 0.6661, 0.1093], ["O", 0.0478, 0.1476, 0.8585], ["Al", 0.1597, 0.6673, 0.7168], ["O", 0.2176, 0.9113, 0.8465], ["Al", 0.648, 0.7351, 0.6941], ["Al", 0.0299, 0.2311, 0.5877], ["O", 0.3054, 0.8998, 0.6567], ["Al", 0.5993, 0.629, 0.428], ["O", 0.8712, 0.6505, 0.2646], ["Al", 0.7324, 0.2195, 0.7668], ["O", 0.3017, 0.1453, 0.7916], ["O", 0.9446, 0.6081, 0.6658], ["O", 0.2926, 0.1224, 0.9918], ["O", 0.7024, 0.5899, 0.7382], ["Al", 0.9669, 0.1709, 0.0831], ["O", 0.2269, 0.9246, 0.2011], ["O", 0.447, 0.0146, 0.8822], ["Al", 0.6091, 0.5145, 0.0801], ["O", 0.7891, 0.3669, 0.7807], ["O", 0.8439, 0.1082, 0.7761], ["O", 0.4529, 0.5985, 0.4179], ["O", 0.1682, 0.5171, 0.7266], ["B", 0.3105, 0.676, 0.2211], ["O", 0.6831, 0.4113, 0.9782], ["O", 0.3874, 0.3174, 0.6345], ["O", 0.2628, 0.8746, 0.421], ["Al", 0.1202, 0.8217, 0.4478], ["O", 0.5273, 0.7678, 0.7836], ["O", 0.6862, 0.9511, 0.9013], ["Al", 0.7904, 0.9476, 0.7576], ["O", 0.5801, 0.8987, 0.1617], ["O", 0.0511, 0.031, 0.1479], ["O", 0.9019, 0.3078, 0.6193], ["O", 0.9629, 0.9531, 0.8093], ["B", 0.1004, 0.4223, 0.7167], ["O", 0.4678, 0.0531, 0.6129], ["B", 0.8965, 0.3657, 0.7235], ["B", 0.5459, 0.0118, 0.1591], ["O", 0.8266, 0.3628, 0.3567], ["O", 0.6463, 0.7472, 0.3332], ["O", 0.3875, 0.2893, 0.1532], ["O", 0.9227, 0.6521, 0.4644]]}, "structure_after_r2scan": {"lattice_angstrom": [[11.114, 0.079, -0.163], [0.079, 11.428, 0.145], [-0.163, 0.145, 11.392]], "sites_fractional": [["Al", 0.7522, 0.7373, 0.2157], ["O", 0.2147, 0.1237, 0.2512], ["O", 0.0659, 0.7245, 0.8351], ["O", 0.2734, 0.3179, 0.409], ["B", 0.9836, 0.6596, 0.5691], ["Al", 0.204, 0.1882, 0.3967], ["O", 0.2375, 0.3582, 0.8899], ["B", 0.1601, 0.0191, 0.2019], ["B", 0.3366, 0.5862, 0.4167], ["Al", 0.8669, 0.3662, 0.1898], ["B", 0.2452, 0.5603, 0.0439], ["O", 0.6471, 0.9521, 0.6726], ["O", 0.8686, 0.0568, 0.0329], ["O", 0.6085, 0.0947, 0.1038], ["O", 0.1445, 0.3404, 0.6299], ["Al", 0.4324, 0.6713, 0.8755], ["Al", 0.3402, 0.1463, 0.1458], ["O", 0.3114, 0.5529, 0.9328], ["Al", 0.8475, 0.651, 0.7816], ["B", 0.3034, 0.4527, 0.8631], ["O", 0.296, 0.7238, 0.776], ["B", 0.8006, 0.0204, 0.4946], ["O", 0.2733, 0.1056, 0.5185], ["O", 0.0516, 0.2163, 0.4378], ["O", 0.8194, 0.8614, 0.1663], ["O", 0.6973, 0.213, 0.9236], ["O", 0.1148, 0.5548, 0.0192], ["B", 0.9474, 0.6887, 0.3522], ["O", 0.4575, 0.7858, 0.981], ["O", 0.8752, 0.616, 0.9278], ["B", 0.7464, 0.3089, 0.9802], ["O", 0.2771, 0.5382, 0.5088], ["O", 0.0963, 0.7208, 0.5785], ["Al", 0.3583, 0.9008, 0.2942], ["O", 0.3865, 0.4597, 0.7755], ["O", 0.7903, 0.7939, 0.7487], ["O", 0.4008, 0.7617, 0.2325], ["O", 0.4682, 0.9203, 0.4173], ["O", 0.8651, 0.967, 0.5952], ["Al", 0.3563, 0.1573, 0.6455], ["B", 0.384, 0.3996, 0.1377], ["O", 0.7185, 0.9629, 0.4352], ["O", 0.2646, 0.4472, 0.1143], ["B", 0.2768, 0.848, 0.7562], ["Al", 0.107, 0.4097, 0.0945], ["Al", 0.6132, 0.8581, 0.4365], ["B", 0.9858, 0.0015, 0.5871], ["Al", 0.7142, 0.0678, 0.9968], ["Al", 0.9353, 0.9248, 0.1023], ["B", 0.3516, 0.0847, 0.8885], ["O", 0.6176, 0.7381, 0.544], ["O", 0.6145, 0.1591, 0.6827], ["O", 0.0954, 0.2607, 0.0491], ["O", 0.2701, 0.6165, 0.3128], ["O", 0.8507, 0.2981, 0.0428], ["O", 0.5506, 0.5698, 0.9209], ["Al", 0.6459, 0.4833, 0.8306], ["O", 0.8357, 0.1289, 0.4666], ["O", 0.7231, 0.4476, 0.1986], ["Al", 0.3537, 0.9562, 0.5246], ["Al", 0.1734, 0.2193, 0.916], ["O", 0.9149, 0.2113, 0.2265], ["O", 0.5706, 0.3704, 0.7484], ["O", 1.0, 0.4359, 0.1902], ["O", 0.0235, 0.0944, 0.6586], ["Al", 0.0107, 0.6679, 0.9746], ["Al", 0.9014, 0.2258, 0.3745], ["O", 0.6382, 0.6639, 0.1252], ["Al", 0.5147, 0.7637, 0.1235], ["Al", 0.2734, 0.3915, 0.536], ["O", 0.0359, 0.7688, 0.3403], ["O", 0.057, 0.9544, 0.5115], ["O", 0.6784, 0.505, 0.401], ["O", 0.4333, 0.0312, 0.2057], ["B", 0.4531, 0.3771, 0.7202], ["O", 0.0193, 0.8232, 0.0184], ["B", 0.9662, 0.0863, 0.79], ["O", 0.0036, 0.403, 0.7759], ["Al", 0.5386, 0.8892, 0.8877], ["Al", 0.0744, 0.8711, 0.8793], ["O", 0.475, 0.4742, 0.1339], ["B", 0.5795, 0.0505, 0.6571], ["B", 0.7369, 0.4445, 0.3237], ["O", 0.2821, 0.6593, 0.1046], ["O", 0.0432, 0.1513, 0.8609], ["Al", 0.1522, 0.6659, 0.7236], ["O", 0.2176, 0.909, 0.8396], ["Al", 0.6474, 0.7438, 0.6946], ["Al", 0.0318, 0.2344, 0.588], ["O", 0.3012, 0.8902, 0.6509], ["Al", 0.6035, 0.6319, 0.4282], ["O", 0.8725, 0.6503, 0.2671], ["Al", 0.721, 0.2277, 0.7657], ["O", 0.3012, 0.1464, 0.7914], ["O", 0.9473, 0.6136, 0.6712], ["O", 0.2925, 0.1229, 0.9923], ["O", 0.7016, 0.5952, 0.7384], ["Al", 0.9638, 0.1712, 0.0871], ["O", 0.2283, 0.925, 0.1973], ["O", 0.4472, 0.0145, 0.8878], ["Al", 0.6128, 0.5165, 0.0763], ["O", 0.793, 0.3667, 0.7801], ["O", 0.837, 0.1136, 0.773], ["O", 0.4546, 0.6031, 0.4228], ["O", 0.1705, 0.5177, 0.7251], ["B", 0.3128, 0.6747, 0.2187], ["O", 0.6843, 0.4134, 0.9745], ["O", 0.3911, 0.3123, 0.6331], ["O", 0.2593, 0.879, 0.4185], ["Al", 0.118, 0.8276, 0.4552], ["O", 0.5269, 0.7744, 0.7837], ["O", 0.6858, 0.9536, 0.8984], ["Al", 0.7914, 0.9505, 0.7587], ["O", 0.5792, 0.8958, 0.1506], ["O", 0.0479, 0.0318, 0.1511], ["O", 0.9023, 0.3111, 0.6178], ["O", 0.96, 0.9591, 0.8129], ["B", 0.1052, 0.4226, 0.7139], ["O", 0.4613, 0.0454, 0.6157], ["B", 0.899, 0.3643, 0.7221], ["B", 0.5459, 0.0085, 0.1543], ["O", 0.8284, 0.3633, 0.3536], ["O", 0.6482, 0.7501, 0.333], ["O", 0.3915, 0.2834, 0.1562], ["O", 0.9237, 0.6459, 0.4669]]}, "run_times": ["r²SCAN and HSE06 on the channel's crystal in our DFT code (8 atoms): 26 s on 16 vCPUs (Intel Xeon).", "melt, quench and vibrations of the glass with PET-MAD, 6 runs (125 atoms): 1,230 to 2,895 s each on 4 vCPUs (AMD EPYC, Intel Xeon).", "r²SCAN relaxation of the glass in our DFT code, 6 runs (125 atoms): 151 to 278 s each on 16 vCPUs (AMD EPYC).", "levels of the glass in our DFT code, once with HSE06 and twice with dielectric-dependent PBE0, 6 runs (125 atoms): 172 to 465 s each on 16 vCPUs (AMD EPYC, Intel Xeon).", "melt and quench of the insulator on the channel with PET-MAD, 10 runs (244 atoms): 619 to 1,450 s each on 16 vCPUs (AMD EPYC, Intel Xeon).", "r²SCAN relaxation of the stack in our DFT code, 10 runs (244 atoms): 80 to 220 s each on 16 vCPUs (AMD EPYC, Intel Xeon)."]}